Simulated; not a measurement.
{"formula": "Bi2CoPtO8", "space_group": "Cmmm", "property": "band gap", "method": {"name": "HSE06, without phonons or spin–orbit coupling", "program": "dft", "known_error": "In our tests on 44 magnetic insulators of 3d metals, HSE06 missed the measured gap, mostly an edge of absorption, by 0.7 eV on average, and was usually too wide."}, "notes": ["Whether the gap is direct is judged in the zone of the magnetic cell, which is twice as large as the crystal's primitive cell and folds its bands.", "Spin–orbit coupling, which is left out, may narrow or close this gap.", "In our tests on 266 insulators with bismuth, it took 0.45 eV off the gap in the median, and up to 1.7.", "HSE06 can hold up moments and open a false gap in a compound that is really a metal, as many with one d electron or a mixed valence are.", "HSE06 with spin–orbit coupling isn't set up here for magnets.", "The remaining notes are on the crystal's structure and ground state.", "The ground state's two gaps alone don't show whether spin–orbit coupling has inverted the bands.", "r²SCAN+U can choose the wrong magnetic order, or give one to a crystal that really has none."], "caution": "The crystal's structure or ground state is in some doubt; see the notes after the results.", "structure": {"cell": {"a": 6.598, "b": 6.66, "c": 6.672}, "sites": [["Bi", "4k", 0, 0, 0.247], ["Co", "2b", 0.5, 0, 0], ["Pt", "2c", 0.5, 0, 0.5], ["O", "4i", 0, 0.2026, 0], ["O", "4j", 0, 0.2022, 0.5], ["O", "8o", 0.3169, 0, 0.2579]], "relaxed_in": "r²SCAN+U (U = 2.3 eV on Co)", "starting_structure": "a calculated one from the Alexandria database"}, "values": {"band_gap_eV": 0.48, "gap_type": "direct", "least_direct_gap_eV": 0.48, "band_gap_with_spin_orbit_eV": null, "sizes_of_the_largest_moments_within_atomic_spheres_μB": {"Co": 2.54}}, "ground_state": {"method": "r²SCAN+U", "program": "dft", "energy_above_hull_meV_per_atom": 84, "band_gap_eV": 0.0, "band_gap_with_spin_orbit_eV": 0.07, "magnetic_order": "antiferromagnetic"}, "notes_on_the_results": {"notes": ["The remaining notes are on the crystal's structure and ground state.", "The crystal's relaxation began in space group P2/m with 12 atoms in the primitive cell, and ended within 0.03 Å of the higher symmetry of space group Cmmm.", "The crystal comes out as a metal with its U, which suits insulators: a U favours moments, and an order of charges or orbitals that would open a gap can be missed."]}, "run_times": {"this_property": ["HSE06 single point with band energies, 2 runs (24 atoms, 64 k-points, spin-polarised): 93 s (bands at 5 k-points) and 96 s (bands at 2 k-points) on 16 vCPUs (AMD EPYC).", "HSE06 single point with band energies (24 atoms, 64 k-points, bands at 2 k-points, spin-polarised): 68 s on 32 vCPUs (AMD EPYC).", "PBEsol+U single point, 2 runs (24 atoms, 12 k-points, spin-polarised): 10 to 11 s each on 4 vCPUs (AMD EPYC).", "PBEsol+U search for the lowest filling of the orbitals (24 atoms, 12 k-points, spin-polarised, light settings): 70 s on 4 vCPUs (AMD EPYC).", "Together these used 93 vCPU-minutes."]}}